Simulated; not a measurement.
{"series": "Sc(cyclo[C(CH2)CHCHCHCH])(MeCp)* → Sc(MeCp)* + cyclo[C(CH2)CHCHCHCH]* (MeCp is methylcyclopentadienyl, C6H7), on the clean faces of conductors", "what_changes": "the face", "about": "These values are gathered from the members' own records, and the series may have further members that aren't given here. A pair of members is compared in the methods that have both. The methods disagree on it if two put it in opposite orders, each by more than any stated margin, and it's otherwise too close to tell if one is within that margin. Signs are counted likewise. A percentage is null where the mean size is within the margin. Agreement between methods doesn't show that they're right.", "quantities": [{"quantity": "the reaction's energy, in eV", "methods_and_checks": ["Plane-wave PAW DFT. rev-vdW-DF2 made the structures and vibrations, from starts that learned potentials proposed, and r²SCAN+rVV10, optB88-vdW and RPBE are single points on those structures. optB88-vdW is close kin to rev-vdW-DF2, so their agreement shows little, and RPBE has no dispersion, so it binds large fragments too weakly. A star marks what is adsorbed. Each fragment is alone in its cell on a clean face, where a film that grows is crowded and rough. Energies are electronic, with no zero-point energy unless they say so. Against 9 binding energies of H, O and small molecules on Ru, Rh and Ir, derived from measurements, the mean absolute error was 0.33 eV (29% of the mean size) in rev-vdW-DF2, 0.49 (43%) in r²SCAN+rVV10, 0.33 (29%) in optB88-vdW and 0.29 (25%) in RPBE. In rev-vdW-DF2, all of them were too strong. RPBE's error is mostly that of NH₃ and two alkanes, which it binds too weakly or not at all. In rev-vdW-DF2, 7 differences between them of over 0.2 eV (0.61 on average) were 25% off, and 100% had the right sign. So rev-vdW-DF2 missed our pass mark (0.2 eV and 25%, with differences under 50% off and 85% right in sign). Trends between faces are barely tested. No measured case had a halogen, a precursor or a large ligand, or was on Mo or a compound. In all 26 whole reactions that were checked against tabulated enthalpies (of metal halides, carbonyls and RuO₄), all four methods put the way from the gaseous precursor to the film too far uphill, by a mean 1.6 to 1.9 eV a molecule (47% to 57% of the mean size). Their spread doesn't show this error, and how it's shared among the steps is unknown."], "members": [{"member": "Al₃Sc(111)", "rev-vdW-DF2": -0.1, "r²SCAN+rVV10": -0.1, "optB88-vdW": -0.05, "RPBE": -0.14}, {"member": "ScSi(010)", "rev-vdW-DF2": 0.82, "r²SCAN+rVV10": 0.76, "optB88-vdW": 0.79, "RPBE": 0.45}], "agreement": {"margin": 0.05, "all methods but RPBE": {"on_each_member's_sign": {"agree": 1, "disagree": 0, "too_close_to_tell": 1}, "on_each_pair's_order": {"agree": 1, "disagree": 0}}, "all methods": {"on_each_member's_sign": {"agree": 1, "disagree": 0, "too_close_to_tell": 1}, "on_each_pair's_order": {"agree": 1, "disagree": 0}}, "r²SCAN+rVV10 against rev-vdW-DF2": {"on_each_member's_sign": {"agree": 2, "disagree": 0}, "on_each_pair's_order": {"agree": 1, "disagree": 0}, "mean_difference": -0.03, "mean_absolute_difference_as_percent_of_the_mean_size": 6.5, "mean_absolute_difference_in_changes_between_members_as_percent_of_their_mean_size": 6.5}, "optB88-vdW against rev-vdW-DF2": {"on_each_member's_sign": {"agree": 1, "disagree": 0, "too_close_to_tell": 1}, "on_each_pair's_order": {"agree": 1, "disagree": 0}, "mean_difference": 0.01, "mean_absolute_difference_as_percent_of_the_mean_size": 8.7, "mean_absolute_difference_in_changes_between_members_as_percent_of_their_mean_size": 8.7}, "RPBE against rev-vdW-DF2": {"on_each_member's_sign": {"agree": 2, "disagree": 0}, "on_each_pair's_order": {"agree": 1, "disagree": 0}, "mean_difference": -0.205, "mean_absolute_difference_as_percent_of_the_mean_size": 44.6, "mean_absolute_difference_in_changes_between_members_as_percent_of_their_mean_size": 35.9}}}, {"quantity": "the barrier, as the rise from the reactants to the highest of them, the top and the products, in eV", "methods_and_checks": ["Plane-wave PAW DFT. rev-vdW-DF2 made the structures and vibrations, from starts that learned potentials proposed, and r²SCAN+rVV10, optB88-vdW and RPBE are single points on those structures. optB88-vdW is close kin to rev-vdW-DF2, so their agreement shows little, and RPBE has no dispersion, so it binds large fragments too weakly. A star marks what is adsorbed. Each fragment is alone in its cell on a clean face, where a film that grows is crowded and rough. Energies are electronic, with no zero-point energy unless they say so. Against 15 barriers of small molecules on Ru, Rh, Ir and NiAl, derived from measurements (three are those of functionals that match molecular beams, one of them RPBE), the mean absolute error was 0.41 eV (46% of the mean size) in rev-vdW-DF2, 0.50 (55%) in r²SCAN+rVV10, 0.35 (39%) in optB88-vdW and 0.16 (18%) in RPBE. On average rev-vdW-DF2 put the 7 from the gas 0.56 eV (77%) too low, the 5 splittings on the surface 0.29 eV (31%) too low and the 3 recombinations 0.28 eV (22%) too high. In rev-vdW-DF2, 29 differences between them of over 0.2 eV (0.87 on average) were 58% off, and 86% had the right sign. So rev-vdW-DF2 missed our pass mark (0.2 eV and 25%, with differences under 50% off and 85% right in sign). RPBE met it. Trends between faces are barely tested. No measured case had a halogen, a precursor or a large ligand, or was on Mo or a silicide. In all 26 whole reactions that were checked against tabulated enthalpies (of metal halides, carbonyls and RuO₄), all four methods put the way from the gaseous precursor to the film too far uphill, by a mean 1.6 to 1.9 eV a molecule (47% to 57% of the mean size). Their spread doesn't show this error, and how it's shared among the steps is unknown."], "members": [{"member": "Al₃Sc(111)", "rev-vdW-DF2": 0.64, "r²SCAN+rVV10": 0.73, "optB88-vdW": 0.7, "RPBE": 0.68}, {"member": "ScSi(010)", "rev-vdW-DF2": 1.62, "r²SCAN+rVV10": 1.72, "optB88-vdW": 1.59, "RPBE": 1.44}], "agreement": {"margin": 0.05, "all methods but RPBE": {"on_each_member's_sign": {"agree": 2, "disagree": 0}, "on_each_pair's_order": {"agree": 1, "disagree": 0}}, "all methods": {"on_each_member's_sign": {"agree": 2, "disagree": 0}, "on_each_pair's_order": {"agree": 1, "disagree": 0}}, "r²SCAN+rVV10 against rev-vdW-DF2": {"on_each_member's_sign": {"agree": 2, "disagree": 0}, "on_each_pair's_order": {"agree": 1, "disagree": 0}, "mean_difference": 0.095, "mean_absolute_difference_as_percent_of_the_mean_size": 8.4, "mean_absolute_difference_in_changes_between_members_as_percent_of_their_mean_size": 1.0}, "optB88-vdW against rev-vdW-DF2": {"on_each_member's_sign": {"agree": 2, "disagree": 0}, "on_each_pair's_order": {"agree": 1, "disagree": 0}, "mean_difference": 0.015, "mean_absolute_difference_as_percent_of_the_mean_size": 4.0, "mean_absolute_difference_in_changes_between_members_as_percent_of_their_mean_size": 9.2}, "RPBE against rev-vdW-DF2": {"on_each_member's_sign": {"agree": 2, "disagree": 0}, "on_each_pair's_order": {"agree": 1, "disagree": 0}, "mean_difference": -0.07, "mean_absolute_difference_as_percent_of_the_mean_size": 9.7, "mean_absolute_difference_in_changes_between_members_as_percent_of_their_mean_size": 22.4}}}]}